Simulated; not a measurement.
{"formula": "Ca4RuIr2", "space_group": "C2/m", "property": "relaxed structure and formation energy", "method": {"name": "r²SCAN", "program": "dft", "known_error": "On alloys and other crystals with few anions or none in our tests, it missed measured formation enthalpies by 0.05 eV per atom and volumes by 1.5% on average. Its competing phases and elements may have used any of our builds. Put on one zero, their energies agreed within 0.13 meV per atom in nine of ten, but about one magnetic run in fifty ended in another state."}, "notes": ["A learned potential took the relaxation's first steps, and DFT finished it. No distortion of lower symmetry was looked for, except any that an order of spins or orbitals brings, so the crystal may be unstable against one.", "The values with spin–orbit coupling rest on a further run, with no atom moved. All the others leave it out.", "The hull is built from a list of measured and predicted phases of these elements, in the same method. Most of those were relaxed by a learned potential and then loosely by DFT, which in a few left the potential's cell as it was.", "In our tests the cohesive energies of 22 transition metals missed by 0.4 eV per atom on average, and a compound carries its elements' errors in proportion.", "The states at the Fermi level are averaged over about 0.1 eV.", "A label such as Ca1 counts that element's sites, in the structure's order.", "The formation energy is relative to fcc Ca, hcp Ru and fcc Ir.", "Our list of phases has no other structure of this formula, so none was compared."], "structure": {"cell": {"a": 11.317, "b": 4.992, "c": 7.364, "beta": 129.61}, "sites": [["Ca", "4i", 0.3277, 0, 0.4498], ["Ca", "4i", 0.3406, 0, 0.9754], ["Ru", "2a", 0, 0, 0], ["Ir", "4i", 0.0026, 0, 0.6701]], "relaxed_in": "r²SCAN", "before_relaxation": {"source": "a guess, made by putting other elements into another crystal's structure, and relaxing or resizing it with learned potentials", "space_group": "C2/m", "cell": {"a": 11.169, "b": 4.936, "c": 7.379, "beta": 129.85}, "sites": [["Ca", "4i", 0.3269, 0, 0.4493], ["Ca", "4i", 0.3416, 0, 0.9787], ["Ru", "2a", 0, 0, 0], ["Ir", "4i", 0.0024, 0, 0.67]]}}, "values": {"formation_energy_eV_per_atom": -0.317, "energy_above_hull_meV_per_atom": 2, "cohesive_energy_eV_per_atom": 4.44, "band_gap_eV": 0.0, "states_at_fermi_level_per_eV_per_atom": 0.26, "unenhanced_sommerfeld_coefficient_mJ_per_K2_per_mol_of_atoms": 0.61, "density_g_per_cm3": 6.69, "volume_Å3_per_atom": 22.9, "magnetic_order": "none", "formation_energy_with_spin_orbit_eV_per_atom": -0.307, "band_gap_with_spin_orbit_eV": 0.0, "states_at_fermi_level_with_spin_orbit_per_eV_per_atom": 0.27, "dimensions_of_bonding": 3, "is_polar": false, "nearest_neighbours_Å": {"Ru–Ir": 2.45, "Ca–Ir": 2.95}, "neighbours": {"Ca1": "5 Ir (2 at 2.95, 1 at 3.25 and 2 at 3.59 Å), 1 Ru at 3.01 Å and 8 Ca at 3.39 to 3.78 Å", "Ca2": "3 Ir (1 at 2.95 and 2 at 3.21 Å), 2 Ru at 3.02 Å and 8 Ca at 3.39 to 3.78 Å [1 more Ir at 3.76 Å]", "Ru": "2 Ir at 2.45 Å (180° apart) and 6 Ca (2 at 3.01 and 4 at 3.02 Å)", "Ir": "1 Ru at 2.45 Å, 1 Ir at 2.47 Å (Ru–Ir–Ir 178°) and 6 Ca (3 at 2.95, 2 at 3.21 and 1 at 3.25 Å)"}, "lowest_mixture_of_other_formulas": [{"formula": "Ca5Ir2", "space_group": "C2/c", "share_of_atoms": 0.75, "formation_energy_eV_per_atom": -0.347, "structure_is_from": "Alexandria"}, {"formula": "Ru", "share_of_atoms": 0.143}, {"formula": "CaIr2", "space_group": "P6_3/mmc", "share_of_atoms": 0.107, "formation_energy_eV_per_atom": -0.545, "structure_is_by_analogy": true}], "energy_above_that_mixture_meV_per_atom": 2}, "notes_on_the_results": {"notes": ["The relaxed crystal is itself among the listed phases, one built by analogy with a form of La₄RuIr₂.", "No lower state came from starting with parallel or opposed spins.", "Its electrons could fill whole bands, but these overlap the next by at least 0.80 eV."]}, "run_times": {"relaxation_and_ground_state": ["The learned potential PET-MAD, first guess at the structure, which DFT may not use (7 atoms): 19 s on 4 vCPUs (Intel Xeon).", "r²SCAN single point, 7 runs (7 atoms): from 8 s (240 k-points, light settings) to 21 s (240 k-points, spin-polarised, light settings) on 4 vCPUs (AMD EPYC), summing to 94 s.", "r²SCAN single point, 6 runs: from 10 s (7 atoms, 560 k-points) to 15 s (14 atoms, 120 k-points, spin-polarised, light settings) on 16 vCPUs (AMD EPYC), summing to 79 s.", "r²SCAN relaxation (7 atoms, 288 k-points, 5 steps): 14 s on 16 vCPUs (AMD EPYC).", "r²SCAN single point with band energies (7 atoms, 288 k-points, bands at 424 k-points): 12 s on 16 vCPUs (AMD EPYC).", "r²SCAN single point with density of states (7 atoms, 135 k-points, 1,080-point k-mesh for the density of states): 10 s on 16 vCPUs (AMD EPYC).", "r²SCAN+SOC single point with density of states (7 atoms, 135 k-points, 1,080-point k-mesh for the density of states): 37 s on 16 vCPUs (AMD EPYC).", "Together these used 48 vCPU-minutes."]}}